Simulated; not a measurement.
{"formula": "Zr3Au4Al2", "space_group": "C2/m", "property": "Mössbauer parameters", "of": {"nucleus": "197Au"}, "method": {"name": "r²SCAN", "program": "dft", "known_error": "Those of linear gold(I) were 11 to 38% too small, and those of square-planar gold(III) up to 1.9 mm/s off, most of all where the measured one is near zero. These runs use the DFT code's usual PAW data, as the ground state did."}, "notes": ["The hyperfine field rests on the calculated magnetic order, leaves out its orbital and dipolar parts, which can be as large, and isn't given as a value. It has hardly been tested at this nucleus, and may be several times off.", "Spin–orbit coupling is left out, which can move the gradients at and beside Au. In our tests it moved some heavy elements' by next to nothing, and Bi's in Bi₂Se₃ by over half.", "The gradients are those of the magnetic state, whose order, uneven filling of the orbitals or slight distortion can give a site a gradient or an asymmetry that the structure's symmetry forbids.", "The line was fitted to shifts from −1.47 to +2.45 mm/s, so one outside that range may be further off."], "caution": "The crystal's structure or ground state is in some doubt; see the notes after the results.", "structure": {"cell": {"a": 10.026, "b": 4.594, "c": 8.481, "beta": 122.7}, "sites": [["Zr", "2a", 0, 0, 0], ["Zr", "4i", 0.3377, 0, 0.3272], ["Au", "4i", 0.0687, 0, 0.3936], ["Au", "4i", 0.2912, 0, 0.9443], ["Al", "4i", 0.384, 0, 0.7144]], "relaxed_in": "r²SCAN", "starting_structure": "a calculated one from the Alexandria database"}, "values": {"sites": {"Au1": {"isomer_shift_mm_per_s": null, "quadrupole_splitting_mm_per_s": 2.61, "Vzz_1e21_V_per_m2": 24.5, "asymmetry": 0.12, "Vzz_axis": "towards a neighbouring Al", "contact_hyperfine_field_T": null}, "Au2": {"isomer_shift_mm_per_s": null, "quadrupole_splitting_mm_per_s": 2.71, "Vzz_1e21_V_per_m2": 25.4, "asymmetry": 0.2, "Vzz_axis": "at 89° to its shortest bond (to Al)", "contact_hyperfine_field_T": null}}}, "ground_state": {"method": "r²SCAN", "program": "dft", "energy_above_hull_meV_per_atom": 27, "magnetic_order": "ferrimagnetic", "kind_of_order_is_decided_in_this_method": false}, "notes_on_the_results": {"notes": ["The parameters are for atoms at rest. Velocities are for the γ ray of 77.3 keV. The splitting has the sign of eQVzz, for the ground level's tabulated quadrupole moment Q of +547 mb (Stone, IAEA, INDC(NDS)-0833, 2021). A site's number counts its element's sites in the structure's order.", "At Au1 the isomer shift comes out as +4.27 mm/s.", "At Au1 the calculation gives a contact hyperfine field of size 3.4 T.", "At Au2 the isomer shift comes out as +4.36 mm/s.", "At Au2 the calculation gives a contact hyperfine field of size 4.3 T.", "By Löwdin's projections in the DFT code, Au1's d orbitals hold 9.53 electrons, and dxy + dx²−y² − (dxz + dyz)/2 − dz² is −0.05, with z along the axis of Vzz; Au2's d orbitals hold 9.54 electrons, and dxy + dx²−y² − (dxz + dyz)/2 − dz² is −0.05, with z along the axis of Vzz. These counts move charge from anions to cations, so they compare only between sites with like neighbours, and to about 0.03 electron. A positive imbalance makes Vzz more positive, but uneven p orbitals, which aren't counted, often outweigh it.", "The isomer shift is against a source in Pt, from the density at the nucleus by a straight line that is fitted to the measured shifts of 12 sites. It misses those by nearly a fifth of their range, so the shift isn't given as a value.", "The remaining notes are on the crystal's structure and ground state.", "The magnetic order is undecided, since the lowest states are too close to rank with confidence. DFT often gives a metal weak moments that the real one lacks, so this one's may not be real."]}, "run_times": {"this_property": ["r²SCAN single point with electric field gradients (9 atoms, 2,592 k-points, spin-polarised): 5.1 min on 16 vCPUs (Intel Xeon).", "r²SCAN single point with electric field gradients on a coarser k-mesh as a check (9 atoms, 1,176 k-points, spin-polarised): 3.2 min on 16 vCPUs (Intel Xeon).", "r²SCAN single point (9 atoms, 576 k-points, spin-polarised): 57 s on 16 vCPUs (AMD EPYC).", "Together these used 2.4 vCPU-hours."]}}